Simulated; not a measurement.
{"formula": "CaLaCuFeO6", "space_group": "Pc", "property": "relaxed structure and formation energy", "method": {"name": "r²SCAN+U (U = 3 eV on Cu and 2.5 eV on Fe)", "program": "dft", "known_error": "On oxides, oxysalts and halides of mono- and divalent Cu in our tests, each left out of the fit of its elements' energies, it missed measured formation enthalpies by 0.02 eV per atom on average. Its competing phases and elements may have used one too. Put on one zero, their energies agreed within 0.13 meV per atom in nine of ten, but about one magnetic run in fifty ended in another state."}, "notes": ["A learned potential took the relaxation's first steps, and DFT finished it. No distortion of lower symmetry was looked for, except any that an order of spins or orbitals brings, so the crystal may be unstable against one.", "The hull is built from a list of measured and predicted phases of these elements, in the same method. Most of those were relaxed by a learned potential and then loosely by DFT, which in a few left the potential's cell as it was.", "The energies of the metals with a U, and of O₂, F₂ and Cl₂, each have a shift that is fitted to measured formation enthalpies.", "The states at the Fermi level are averaged over about 0.1 eV.", "A label such as O1 counts that element's sites, in the structure's order.", "The formation energy is relative to fcc Ca, double hcp La, Cu's fitted energy, Fe's fitted energy and O₂'s fitted energy.", "Our list of phases has no other structure of this formula, so none was compared.", "The relaxed crystal is itself among the listed phases, one from the Materials Project.", "r²SCAN+U can choose the wrong magnetic order, or give one to a crystal that really has none."], "caution": "Some of these results are doubtful; see the notes after them.", "structure": {"cell": {"a": 5.422, "b": 5.425, "c": 9.363, "beta": 125.32}, "sites": [["Ca", "2a", 0, 0.2105, 0], ["La", "2a", 0.4886, 0.2743, 0.5005], ["Cu", "2a", 0.7416, 0.2518, 0.2497], ["Fe", "2a", 0.2428, 0.2504, 0.7508], ["O", "2a", 0.0584, 0.0233, 0.2824], ["O", "2a", 0.4113, 0.4708, 0.2116], ["O", "2a", 0.4825, 0.0328, 0.7191], ["O", "2a", 0.5595, 0.2594, -0.0058], ["O", "2a", 0.9388, 0.2359, 0.5062], ["O", "2a", 1.0026, 0.459, 0.7887]], "relaxed_in": "r²SCAN+U (U = 3 eV on Cu and 2.5 eV on Fe)", "before_relaxation": {"source": "a calculated one from the Materials Project", "space_group": "Pc", "cell": {"a": 5.525, "b": 5.531, "c": 9.361, "beta": 125.56}, "sites": [["Ca", "2a", 0, 0.2067, 0], ["La", "2a", 0.4842, 0.2808, 0.499], ["Cu", "2a", 0.7407, 0.2509, 0.2491], ["Fe", "2a", 0.2405, 0.2499, 0.75], ["O", "2a", 0.0616, 0.027, 0.2861], ["O", "2a", 0.4086, 0.4678, 0.2078], ["O", "2a", 0.4801, 0.0324, 0.7124], ["O", "2a", 0.5783, 0.2668, 0.0049], ["O", "2a", 0.9131, 0.2291, 0.494], ["O", "2a", 1, 0.4616, 0.7918]]}}, "values": {"formation_energy_eV_per_atom": -2.234, "energy_above_hull_meV_per_atom": 47, "band_gap_eV": 0.0, "states_at_fermi_level_per_eV_per_atom": 0.15, "unenhanced_sommerfeld_coefficient_mJ_per_K2_per_mol_of_atoms": 0.35, "density_g_per_cm3": 5.83, "volume_Å3_per_atom": 11.24, "magnetic_order": "ferrimagnetic", "kind_of_order_is_decided_in_this_method": true, "net_moment_μB_per_formula_unit": 2.0, "dimensions_of_bonding": 3, "is_polar": true, "nearest_neighbours_Å": {"Fe–O": 1.9, "Cu–O": 1.99, "Ca–O": 2.37, "La–O": 2.42}, "neighbours": {"Ca": "10 O (8 at 2.37 to 2.68 and 2 at 3.03 to 3.08 Å) [2 more O at 3.24 Å]", "La": "9 O at 2.42 to 2.93 Å [2 more O at 3.02 to 3.10 Å]", "Cu": "6 O (4 at 1.99 and 2 at 2.00 Å) [CuO₆ octahedron]", "Fe": "6 O (3 at 1.90 and 3 at 1.91 Å) [FeO₆ octahedron]", "O1 and O3": "1 Fe at 1.90 to 1.91 Å, 1 Cu at 1.99 Å (Fe–O–Cu 161°), 1 La at 2.44 to 2.45 Å and 2 Ca at 2.57 to 2.68 Å", "O2 and O6": "1 Fe at 1.91 Å, 1 Cu at 2.00 Å (Fe–O–Cu 156 to 157°), 1 Ca at 2.40 to 2.41 Å and 2 La at 2.63 to 2.71 Å", "O4": "1 Fe at 1.90 Å, 1 Cu at 1.99 Å (Fe–O–Cu 156°), 1 Ca at 2.37 Å and 2 La at 2.56 and 2.93 Å", "O5": "1 Fe at 1.90 Å, 1 Cu at 1.99 Å (Fe–O–Cu 160°), 1 La at 2.42 Å and 2 Ca at 2.45 and 3.03 Å"}, "shortest_distances_of_other_pairs_Å": {"Ca–Fe": 3.15, "Ca–Cu": 3.15, "La–Cu": 3.2, "La–Fe": 3.21, "Ca–La": 3.73, "Cu–Fe": 3.81}, "lowest_mixture_of_other_formulas": [{"formula": "LaFeO3", "space_group": "Pnma", "share_of_atoms": 0.5, "formation_energy_eV_per_atom": -2.848, "structure_is_from": "the Materials Project"}, {"formula": "CaCu2O4", "space_group": "I4_1/a", "share_of_atoms": 0.35, "formation_energy_eV_per_atom": -1.479, "structure_is_from": "the Materials Project"}, {"formula": "CaO2", "space_group": "C2/c", "share_of_atoms": 0.15, "formation_energy_eV_per_atom": -2.259, "structure_is_from": "OQMD"}], "energy_above_that_mixture_meV_per_atom": 47}, "notes_on_the_results": {"notes": ["Occupations of the d shells' natural orbitals, out of 1 for each spin, with U = 3 eV on Cu and 2.5 eV on Fe: Cu, majority 1.00, 0.99 × 2, 0.98 × 2 and minority 1.00 × 3, 0.62, 0.60; Fe, majority 1.00 × 2, 0.99, 0.82 × 2 and minority 0.37 × 2, 0.16 × 2, 0.15.", "The electrons with a U may settle in several states, and this is the lowest that a search found in this cell.", "Its electrons could fill whole bands, but these overlap the next by at least 1.39 eV.", "The crystal comes out as a metal with its U, which suits insulators: a U favours moments, and an order of charges or orbitals that would open a gap can be missed."]}, "run_times": {"relaxation_and_ground_state": ["The learned potential PET-OMat, first guess at the structure, which DFT may not use (20 atoms): 11 s on 4 vCPUs (AMD EPYC).", "r²SCAN+U single point, 13 runs (20 atoms): from 22 s (24 k-points, spin-polarised, light settings) to 99 s (36 k-points, spin-polarised) on 4 vCPUs (AMD EPYC), summing to 9.1 min.", "r²SCAN+U single point, 17 runs (spin-polarised): from 24 s to 2.0 min (both of those: 20 atoms, 108 k-points, light settings) on 16 vCPUs (AMD EPYC), summing to 15 min.", "r²SCAN+U search for the lowest filling of the orbitals, 2 runs (20 atoms, 12 k-points, spin-polarised, light settings): 32 s to 4.8 min each on 4 vCPUs (AMD EPYC).", "r²SCAN+U relaxation, 3 runs (20 atoms, spin-polarised): from 2.1 min to 5.4 min (both of those: 200 k-points, 6 steps) on 16 vCPUs (AMD EPYC), summing to 10 min.", "r²SCAN+U single point, 3 runs (spin-polarised): from 5.4 min (20 atoms, 392 k-points) to 19 min (40 atoms, 72 k-points, light settings) on 16 vCPUs (AMD EPYC), summing to 42 min.", "r²SCAN+U single point (20 atoms, 24 k-points, spin-polarised, light settings): 43 s on 4 vCPUs (AMD EPYC).", "r²SCAN+U relaxation, with its SCF unconverged (40 atoms, 54 k-points, spin-polarised): 7.3 min on 16 vCPUs (AMD EPYC).", "r²SCAN+U relaxation (40 atoms, 54 k-points, spin-polarised, 12 steps): 38 min on 32 vCPUs (AMD EPYC).", "r²SCAN+U single point with band energies, 2 runs (20 atoms, 392 k-points, spin-polarised): 80 s (bands at 10 k-points) and 2.2 min (bands at 260 k-points) on 16 vCPUs (AMD EPYC).", "Together these used 42 vCPU-hours."]}}